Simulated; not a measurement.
{"formula": "Ba2CoPtO6", "space_group": "P-3m1", "property": "relaxed structure and formation energy", "method": {"name": "r²SCAN+U (U = 2.3 eV on Co)", "program": "dft", "known_error": "On oxides and halides with a U in our tests, it missed measured formation enthalpies by 0.03 eV per atom and volumes by 1% on average. Its competing phases and elements may have used any of our builds. Put on one zero, their energies agreed within 0.13 meV per atom in nine of ten, but about one magnetic run in fifty ended in another state."}, "notes": ["A learned potential took the relaxation's first steps, and DFT finished it. No distortion of lower symmetry was looked for, except any that an order of spins or orbitals brings, so the crystal may be unstable against one.", "The values with spin–orbit coupling rest on a further run, with no atom moved and the spins started along c. All the others leave it out.", "The hull is built from a list of measured and predicted phases of these elements, in the same method. Most of those were relaxed by a learned potential and then loosely by DFT, which in a few left the potential's cell as it was.", "The energies of the metals with a U, and of O₂, F₂ and Cl₂, each have a shift that is fitted to measured formation enthalpies.", "The formation energy is relative to bcc Ba, Co's fitted energy, fcc Pt and O₂'s fitted energy.", "Our list of phases has no other structure of this formula, so none was compared.", "Its gap is called direct or indirect in the zone of the magnetic cell, which is twice as large as the crystal's primitive cell and folds its bands.", "In our tests on oxides, the gap in r²SCAN with a U missed measured ones by 0.5 eV on average, and was about as often too wide as too narrow.", "r²SCAN+U can choose the wrong magnetic order, or give one to a crystal that really has none."], "caution": "Some of these results are doubtful; see the notes after them.", "structure": {"cell": {"a": 5.71, "c": 5.027}, "sites": [["Ba", "2d", "1/3", "2/3", 0.2246], ["Co", "1a", 0, 0, 0], ["Pt", "1b", 0, 0, 0.5], ["O", "6i", 0.1517, 0.8483, 0.7685]], "relaxed_in": "r²SCAN+U (U = 2.3 eV on Co)", "before_relaxation": {"source": "a calculated one from the Alexandria database", "space_group": "P-3m1", "cell": {"a": 5.737, "c": 5.208}, "sites": [["Ba", "2d", "1/3", "2/3", 0.2171], ["Co", "1a", 0, 0, 0], ["Pt", "1b", 0, 0, 0.5], ["O", "6i", 0.1492, 0.8508, 0.767]]}}, "values": {"formation_energy_eV_per_atom": -1.872, "energy_above_hull_meV_per_atom": 20, "band_gap_eV": 1.21, "gap_is_direct": true, "least_direct_gap_eV": 1.21, "density_g_per_cm3": 7.31, "volume_Å3_per_atom": 14.19, "magnetic_order": "antiferromagnetic", "kind_of_order_is_decided_in_this_method": true, "net_moment_μB_per_formula_unit": 0.0, "formation_energy_with_spin_orbit_eV_per_atom": -1.879, "band_gap_with_spin_orbit_eV": 1.12, "dimensions_of_bonding": 3, "is_polar": false, "nearest_neighbours_Å": {"Co–O": 1.9, "Pt–O": 2.02, "Ba–O": 2.86}, "neighbours": {"Ba": "12 O (6 at 2.86, 3 at 2.91 and 3 at 3.27 Å) [BaO₁₂ anticuboctahedron]", "Co": "6 O at 1.90 Å [CoO₆ octahedron, angles 86 to 94°]", "Pt": "6 O at 2.02 Å [PtO₆ octahedron, angles 80 to 100°]", "O": "1 Co at 1.90 Å, 1 Pt at 2.02 Å (Co–O–Pt 80°) and 4 Ba (2 at 2.86, 1 at 2.91 and 1 at 3.27 Å)"}, "shortest_distances_of_other_pairs_Å": {"Co–Pt": 2.51, "Ba–Co": 3.48, "Ba–Pt": 3.58, "Ba–Ba": 4.0}, "lowest_mixture_of_other_formulas": [{"formula": "BaCoO3", "space_group": "P6_3/mmc", "share_of_atoms": 0.5, "formation_energy_eV_per_atom": -1.956, "structure_is_from": "the Materials Project"}, {"formula": "BaPtO3", "space_group": "P6_3cm", "share_of_atoms": 0.5, "formation_energy_eV_per_atom": -1.827, "structure_is_by_analogy": true}], "energy_above_that_mixture_meV_per_atom": 20}, "notes_on_the_results": {"notes": ["Through its 12 O, Ba shares faces with 8 Ba, 3 Co and 3 Pt, and corners with 6 Ba, 3 Co and 3 Pt. Through its 6 O, Co shares faces with 6 Ba and 2 Pt, and corners with 6 Ba. Through its 6 O, Pt shares faces with 6 Ba and 2 Co, and corners with 6 Ba.", "Occupations of the d shells' natural orbitals, out of 1 for each spin, with U = 2.3 eV on Co: Co, majority 1.00 × 3, 0.57 × 2 and minority 0.99 × 2, 0.40 × 2, 0.23.", "The electrons with a U may settle in several states, and this is the lowest that a search found in this cell."]}, "run_times": {"relaxation_and_ground_state": ["The learned potential PET-OMat, first guess at the structure, which DFT may not use (10 atoms): 11 s on 4 vCPUs (AMD EPYC).", "r²SCAN+U single point, 16 runs: from 7 s (10 atoms, 5×5×5 k-mesh, light settings) to 25 s (10 atoms, 384 k-points, spin-polarised) on 4 vCPUs (AMD EPYC), summing to 4.2 min.", "r²SCAN+U single point, 6 runs (spin-polarised): from 11 s (20 atoms, 72 k-points, light settings) to 30 s (10 atoms, 675 k-points) on 16 vCPUs (AMD EPYC), summing to 1.9 min.", "r²SCAN+U search for the lowest filling of the orbitals, 3 runs (spin-polarised, light settings): from 15 s (20 atoms, 12 k-points) to 2.6 min (10 atoms, 18 k-points) on 4 vCPUs (AMD EPYC), summing to 3.7 min.", "r²SCAN+U relaxation, 5 runs: from 9 s (10 atoms, 384 k-points, 2 steps) to 44 s (10 atoms, 150 k-points, spin-polarised, 14 steps) on 16 vCPUs (AMD EPYC), summing to 1.9 min.", "r²SCAN+U relaxation (10 atoms, 150 k-points, 6 steps): 18 s on 4 vCPUs (AMD EPYC).", "r²SCAN+U single point with band energies, 3 runs (20 atoms, spin-polarised): from 13 s (24 k-points, bands at 11 k-points) to 36 s (144 k-points, bands at 83 k-points) on 16 vCPUs (AMD EPYC), summing to 79 s.", "r²SCAN+U+SOC single point with band energies (20 atoms, 24 k-points, bands at 11 k-points): 87 s on 16 vCPUs (AMD EPYC).", "Together these used 2.3 vCPU-hours."]}}